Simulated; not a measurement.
{"formula": "Al2O3", "space_group": "C2/m", "property": "lattice thermal conductivity", "of": {"temperature_K": 300}, "method": {"name": "the phonons' Boltzmann equation with three-phonon, four-phonon and isotope scattering, and wave-like tunnelling between branches, on forces from r²SCAN", "program": "The DFT code, phono3py 4.13 and FourPhonon 1.3, with our own scripts for the force constants", "known_error": "In our test of r²SCAN near 300 K on 44 crystals that are bonded in three dimensions, it lay typically 13% above single crystals' measured values and 50% above polycrystals', and one in ten was off by a factor of 2."}, "notes": ["The conductivity is a mean over directions, for the perfect lattice as it is at 0 K, whether or not that survives to this temperature.", "The force constants were fitted to the forces in 142 randomly displaced supercells, with Born charges found by perturbation theory with r²SCAN.", "The strongest bonds set the cubic forces' share, which says little of a loosely held atom.", "The carriers' medians are weighted by the heat that each mode carries, and that of the free path needn't be the product of the other two. These medians follow whichever modes still carry the heat, so more scattering can raise them.", "Branches are counted from the lowest at each wavevector.", "The phonons' mesh has 918 wavevectors, and a listed mode's share of the heat is that of all its equivalent wavevectors together. The modes nearest Γ also stand for the longer waves that the mesh misses, so their shares, and those of the lowest frequencies, depend on the mesh.", "Tunnelling between branches is in the conductivity, and is left out of the shares of the heat and of the medians.", "The grains' walls are taken to scatter every phonon. The values by axis within one grain have the bulk crystal's tunnelling.", "An element's sites are numbered in the order in which the structure lists them.", "Wavevectors q are in the reciprocal axes of the conventional cell.", "The remaining notes are on the crystal's structure and ground state.", "A real form can lie above another if it is made at high pressure or temperature. DFT can also misrank two forms, as r²SCAN puts rutile above anatase, and hcp Co above bcc.", "The gap in r²SCAN is typically 20 to 30% too narrow, by our tests."], "structure": {"cell": {"a": 11.809, "b": 2.91, "c": 5.62, "beta": 104.05}, "sites": [["Al", "4i", 0.0904, 0, 0.2957], ["Al", "4i", 0.342, 0, 0.1828], ["O", "4i", 0.1606, 0, 0.6089], ["O", "4i", 0.1735, 0, 0.067], ["O", "4i", 0.4952, 0, 0.7573]], "relaxed_in": "r²SCAN", "starting_structure": "a measured one from the Crystallography Open Database"}, "values": {"conductivity_W_per_m_K": 38, "conductivity_by_axis_W_per_m_K": {"a": 28, "b": 51, "c": 34}, "principal_conductivities_W_per_m_K": [28, 35, 51], "isotopically_pure_conductivity_W_per_m_K": 38, "conductivity_in_100_nm_grains_W_per_m_K": 22, "conductivity_by_axis_within_one_100_nm_grain_W_per_m_K": {"a": 15, "b": 34, "c": 17}, "frequency_below_which_heat_is_carried_in_100_nm_grains_cm-1": {"50%": 218, "90%": 416}, "percent_of_heat_by_the_lowest_three_branches_in_100_nm_grains": 52, "lattice_thermal_diffusivity_mm2_per_s": 14, "isochoric_heat_capacity_MJ_per_m3_K": 2.81, "heat_carriers": {"median_free_path_nm": 53, "median_speed_km_per_s": 5.4, "median_lifetime_ps": 9.1, "percent_of_heat_capacity_that_carries_half_the_heat": 1.8}, "frequency_below_which_heat_is_carried_cm-1": {"50%": 145, "90%": 367}, "percent_of_heat_by_frequency_cm-1": {"0 to 50": 6, "50 to 100": 27, "100 to 150": 18, "150 to 200": 12, "200 to 250": 11, "250 to 300": 9, "300 to 350": 6, "350 to 400": 5, "400 to 450": 2, "over 450": 5}, "percent_of_heat_by_branch": {"1": 21, "2": 28, "3": 19, "4": 5, "5": 4, "6": 3, "7 to 30": 20}, "modes_that_carry_the_most_heat": [{"branch": 2, "at": "q = (0, 0, 1/9)", "equivalent_wavevectors": 2, "frequency_cm-1": 38, "speed_km_per_s": 5.9, "lifetime_ps": 210, "percent_of_heat": 2.9}, {"branch": 3, "at": "q = (0, 0, 1/9)", "equivalent_wavevectors": 2, "frequency_cm-1": 75, "speed_km_per_s": 11, "lifetime_ps": 63, "percent_of_heat": 2.9}, {"branch": 1, "at": "q = (0, 1/17, 1/9)", "equivalent_wavevectors": 4, "frequency_cm-1": 54, "speed_km_per_s": 6.2, "lifetime_ps": 96, "percent_of_heat": 2.7}, {"branch": 1, "at": "q = (1/3, 0, 0)", "equivalent_wavevectors": 2, "frequency_cm-1": 59, "speed_km_per_s": 6.0, "lifetime_ps": 110, "percent_of_heat": 2.2}, {"branch": 2, "at": "q = (0, 1/17, 1/9)", "equivalent_wavevectors": 4, "frequency_cm-1": 67, "speed_km_per_s": 6.8, "lifetime_ps": 58, "percent_of_heat": 2.0}, {"branch": 2, "at": "q = (0, 1/17, 0)", "equivalent_wavevectors": 2, "frequency_cm-1": 41, "speed_km_per_s": 6.2, "lifetime_ps": 100, "percent_of_heat": 1.6}, {"branch": 3, "at": "q = (1/3, 0, −1/9)", "equivalent_wavevectors": 2, "frequency_cm-1": 102, "speed_km_per_s": 9.5, "lifetime_ps": 28, "percent_of_heat": 1.4}, {"branch": 2, "at": "q = (1/3, 1/17, −1/9)", "equivalent_wavevectors": 4, "frequency_cm-1": 81, "speed_km_per_s": 6.5, "lifetime_ps": 37, "percent_of_heat": 1.3}], "heat_capacity_weighted_anharmonic_linewidth_percent_of_frequency": 0.7, "cubic_forces_at_classical_thermal_displacements_percent_of_harmonic": 12, "four_phonon_percent_of_heat_carrying_phonons_scattering": 3, "tunnelling_percent_of_conductivity": 1}, "measured": ["Measured on Al2O3 (phase not stated): thermal conductivity 0.29 W/(cm K) (ceramic, 99 wt% Al2O3).", "Measured on Al2O3 (corundum, R-3c): thermal conductivity 0.3 W/(cm K) (in the basal plane, 298 K).", "Measured on Al2O3 (sapphire, R-3c): thermal conductivity 40 W/(m K) (single crystal, along c, 298 K).", "Measured on Al2O3 (phase not stated): thermal conductivity 0.29 W/(cm K) (ceramic, 293 K, 99% pure).", "Measured on Al2O3 (phase not stated): thermal conductivity 0.3 W/(cm K) (300 K).", "Measured on Al2O3 (corundum, R-3c): thermal conductivity 0.3 W/(cm K), or 30 W/(m K) (in the basal plane, 298 K).", "Measured on Al2O3 (α, corundum, R-3c): thermal conductivity 33 W/(m K) (single crystal, along c, undoped)."], "ground_state": {"method": "r²SCAN", "program": "dft", "energy_above_hull_meV_per_atom": 21, "magnetic_order": "none"}, "notes_on_the_results": {"notes": ["The direction of the lowest principal value lies 7° from a.", "The conductivity would be 4% higher without four-phonon scattering, and 2% lower in the relaxation-time approximation.", "Our own correction for the longest sound waves, which phono3py's mesh samples poorly, gives 11% of the conductivity.", "By the fitted force constants, the lowest optical mode at Γ is 197 cm⁻¹, moving the atoms mostly along b, with 66% of its kinetic energy on Al (66% on Al1) and 34% on O (33% on O3); and the lowest mode of the waves that double the cell, at q = (1, 0, 1/2), is 120 cm⁻¹, moving the atoms mostly along b, with 61% of its kinetic energy on Al (32% on Al1 and 29% on Al2) and 39% on O (19% on O3 and 18% on O1).", "A separate calculation of its harmonic spectrum, by frozen waves, found no imaginary mode at its own wavevectors.", "The remaining notes are on the crystal's structure and ground state.", "The crystal lies 21 meV per atom above another structure of this formula, a measured one (COD 2300448) in space group R-3c."]}, "run_times": {"this_property": ["Drawing of randomly displaced supercells: 2 s on 4 vCPUs (Intel Xeon).", "r²SCAN single point, 137 runs: from 4 s (30 atoms, 2×2×2 k-mesh) to 44 s (50 atoms, 10 k-points) on 4 vCPUs, summing to 30 min.", "r²SCAN single point, 9 runs (50 atoms): from 4 s (12 k-points) to 14 s (18 k-points) on 16 vCPUs, summing to 59 s.", "r²SCAN DFPT permittivity and Born charges with their ground state (10 atoms, 96 k-points, further k-points of its own for the field's response): 11 s on 4 vCPUs (Intel Xeon 6975P-C).", "phono3py and FourPhonon, phonon Boltzmann transport with three-phonon scattering and randomly sampled four-phonon processes, after a fit of force constants to given forces (10 atoms, 918 three-phonon q-points): 4.3 min on 16 vCPUs (Intel Xeon).", "Together these used 3.5 vCPU-hours."]}}